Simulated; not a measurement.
{"formula": "Cu2FeO4", "space_group": "Pm", "property": "magnetic ground state among collinear orders", "method": {"name": "r²SCAN+U (U = 3 eV on Cu and 2.5 eV on Fe)", "program": "dft", "known_error": "On oxides and halides with a U in our tests, it told rightly whether a magnet has a net moment or is an antiferromagnet in 158 of 184, missed measured ordered moments by 0.3 μB on average, and gave an order to 10 of 11 that really have none. Its competing phases and elements may have used any of our builds. Put on one zero, their energies agreed within 0.13 meV per atom in nine of ten, but about one magnetic run in fifty ended in another state."}, "notes": ["The moments are spins alone, and a site's is that within a sphere whose radius is about 0.4 of its atom's shortest bond.", "A label such as Cu6 counts that element's sites, in the structure's order.", "In our tests on ten oxides and oxychlorides of divalent Cu, the gap in r²SCAN with a U missed measured ones by 0.4 eV on average, and was from 1.0 too narrow to 0.4 too wide.", "Where Cu is beyond divalent, the gap and the moments can be false: r²SCAN with a U gave both to LaCuO₃, whose films are paramagnetic metals (Wang et al., arXiv:2504.07369, 2025).", "With a U, an order of the d orbitals can distort a crystal far more than it really does."], "caution": "Some of these results are doubtful; see the notes after them.", "values": {"magnetic_order": "antiferromagnetic", "kind_of_order_is_decided_in_this_method": true, "net_moment_μB_per_formula_unit": 0.0, "site_moments_μB": {"Cu6": [0.94, -0.94], "Cu5": [0.93, -0.93], "Cu3": [0.67, -0.67], "Cu2": [0.68, -0.68], "Cu4": [0.69, -0.69], "Cu1": [0.66, -0.66], "Fe3": [3.95, -3.95], "Fe2": [3.98, -3.98], "Fe4": [3.97, -3.97], "Fe1": [3.95, -3.95], "O5": [0.45, -0.45], "O3": [0.33, -0.33], "O6": [0.29, -0.29], "O4": [0.15, -0.15], "O8": [0.33, -0.33], "O2": [0.28, -0.28], "O7": [0.34, -0.34], "O1": [0.29, -0.29], "O12": [0.28, -0.28], "O9": [0.2, -0.2], "O10": [0.1, -0.1]}, "list_of_orders": [{"order": "the ground state's order (spins opposed in half of the Cu–Fe pairs at 2.89 Å and half of the Fe–Fe pairs at 3.04 Å)", "energy_meV_per_magnetic_atom": -29}, {"order": "spins opposed in 1/4 of the Cu–Fe pairs at 2.89 Å and half of the Fe–Fe pairs at 3.04 Å", "energy_meV_per_magnetic_atom": -26}, {"order": "spins opposed in half of the Cu–Fe pairs at 2.89 Å and none of the Fe–Fe pairs at 3.04 Å", "energy_meV_per_magnetic_atom": -24}, {"order": "Cu opposed to Fe (spins opposed in all of the Cu–Fe pairs at 2.89 Å and none of the Fe–Fe pairs at 3.04 Å)", "energy_meV_per_magnetic_atom": -17.6}, {"order": "parallel spins", "energy_meV_per_magnetic_atom": 0}]}, "structure": {"cell": {"a": 6.071, "b": 6.135, "c": 7.694, "beta": 90.15}, "sites": [["Cu", "1a", 0, 0, 0], ["Cu", "1a", 0.4961, 0, 0.7704], ["Cu", "1b", 0.0033, 0.5, 0.2733], ["Cu", "1b", 0.5059, 0.5, 0.4854], ["Cu", "2c", 0.5017, 0.2497, 0.1358], ["Cu", "2c", 0.9971, 0.2516, 0.638], ["Fe", "1a", 0.2455, 0, 0.3858], ["Fe", "1a", 0.7496, 0, 0.3852], ["Fe", "1b", 0.2471, 0.5, 0.8834], ["Fe", "1b", 0.7473, 0.5, 0.8868], ["O", "1a", 0.2143, 0, 0.6439], ["O", "1a", 0.2837, 0, 0.1292], ["O", "1a", 0.7174, 0, 0.1255], ["O", "1a", 0.7839, 0, 0.6459], ["O", "1b", 0.2135, 0.5, 0.6274], ["O", "1b", 0.2851, 0.5, 0.1445], ["O", "1b", 0.7172, 0.5, 0.1485], ["O", "1b", 0.778, 0.5, 0.6265], ["O", "2c", 0.4969, 0.2124, 0.393], ["O", "2c", 0.4982, 0.2838, 0.8803], ["O", "2c", 0.9981, 0.2155, 0.3803], ["O", "2c", 0.9984, 0.2839, 0.8945]], "relaxed_in": "r²SCAN+U (U = 3 eV on Cu and 2.5 eV on Fe)", "starting_structure": "a calculated one, made by putting other elements into a structure from the Materials Project or the Crystallography Open Database and relaxing it with the learned potential PET-OMat"}, "ground_state": {"method": "r²SCAN+U", "program": "dft", "energy_above_hull_meV_per_atom": 110}, "notes_on_the_results": {"notes": ["By their coarse meshes of k-points, the list's energies can be several meV off.", "The crystal's structure is within 0.1 Å of space group Imma.", "The crystal's relaxation began in space group Imma with 14 atoms in the primitive cell, and didn't keep that symmetry.", "Another structure of this formula, one from Alexandria in space group I4_1/amd, lies 11 meV per atom below the crystal.", "Spins are parallel out to 2.88 Å, and opposed in all of the Cu6–Fe2 pairs at 2.90 Å and in all of the Cu6–Fe1 pairs at 2.90 Å.", "This is the lowest state found from 23 collinear starts. The list's distances and energies, per Cu or Fe atom, are from rougher runs with fewer k-points, on the structure relaxed from parallel spins. With the two compared states relaxed and with the full k-points, this state lies 35 meV per Cu or Fe atom below parallel spins. The list leaves out further states, from −21 up.", "The electrons with a U may settle in several states, and this is the lowest that a search found in this cell. The orbitals with a U have less symmetry than the starting structure, and the atoms were free to follow."]}}